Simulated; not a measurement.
{"formula": "Y2Ru3Ge5", "space_group": "Ibam", "property": "orbital make-up of the electronic states", "method": {"name": "r²SCAN, with Löwdin's projections of the states", "program": "our DFT code", "known_error": "In our tests on 61 crystals, our DFT code and VASP agreed within 0.05 eV on a centre and 1 point on a share nine times in ten, but another choice of orbitals often changes a share by 10 to 60% of itself, and typically moves a centre by 0.1 eV, or by 0.3 for an early metal's d and 0.7 for a metal's p."}, "notes": ["Our DFT code projects the states on free atoms' orbitals, made orthogonal by Löwdin's method, and our own script averages over energy, so counts and shares are approximate.", "A shell's centre is the mean energy of the middle 80% of its filled states, over all its element's atoms, and its marks are the means around their 10% and 90% points. Its count includes its share of the bonds, so a formally empty shell has one too.", "Energies are from the Fermi level, and states are counted down to −12 eV, or −17 for Y 4d, Ge 4s and Ge 4p. A shell may have gaps between its marks, so its centre is a mean and needn't be a level. Weight in a distant band can pull a mark far out, and the centre too.", "Densities of states are of both spins, and are converged to about 5%, except beside narrow peaks and in dips. Those at the Fermi level are averaged over about 0.1 eV, so beside a steep edge they take in its tail.", "The rest of the states lies in shells that aren't named, such as most elements' outer s, or in no orbital, as between the atoms. Most metals' empty p shells aren't projected on, so their neighbours' counts and shares take in part of that weight.", "The d shell of Y is wide enough to take in part of the neighbours' states, so its weight in the filled states and at the Fermi level can be too high."], "caution": "The crystal's structure or ground state is in some doubt; see the notes after the results.", "values": {"filled_shells": {"Y 4d": {"electrons_per_atom": 2.1, "centre_eV": -2.86, "lower_mark_eV": -8.4, "upper_mark_eV": -0.6}, "Ru 4d": {"electrons_per_atom": 7.5, "centre_eV": -2.59, "lower_mark_eV": -5.1, "upper_mark_eV": -0.9}, "Ge 4s": {"electrons_per_atom": 1.3, "centre_eV": -9.25, "lower_mark_eV": -11.6, "upper_mark_eV": -5.0}, "Ge 4p": {"electrons_per_atom": 2.7, "centre_eV": -3.75, "lower_mark_eV": -7.5, "upper_mark_eV": -1.2}}, "states_at_the_fermi_level_per_eV_per_atom": 0.15, "mean_states_per_eV_per_atom_in_ranges_from_the_fermi_level": {"−1.5 to 0 eV": 0.62, "−0.3 to 0 eV": 0.29, "0 to 0.3 eV": 0.22, "0 to 1.5 eV": 0.38}, "shares_at_the_fermi_level_percent": {"Ru 4d": 44, "Ge 4p": 30, "Y 4d": 18, "Ge 4s": 4, "the rest": 5}, "states_at_the_fermi_level_per_eV_per_atom_of_its_element": {"Y 4d": 0.13, "Ru 4d": 0.21, "Ge 4s": 0.01, "Ge 4p": 0.087}}, "structure": {"cell": {"a": 9.82, "b": 12.41, "c": 5.753}, "sites": [["Y", "8j", 0.2311, 0.3613, 0], ["Ru", "4a", 0, 0, 0.25], ["Ru", "8j", 0.0923, 0.6469, 0], ["Ge", "4b", 0.5, 0, 0.25], ["Ge", "8g", 0, 0.208, 0.25], ["Ge", "8j", 0.1741, 0.0889, 0]], "relaxed_in": "r²SCAN", "starting_structure": "a calculated one from the Materials Project"}, "ground_state": {"method": "r²SCAN", "program": "our DFT code", "energy_above_hull_meV_per_atom": 0, "magnetic_order": "none"}, "notes_on_the_results": {"notes": ["Within 1.5 eV of the Fermi level the density of states, per eV and atom and averaged over about 0.1 eV, is highest (0.96) at −1.40 eV. Within 1.5 eV of the Fermi level it is lowest (0.14) at +0.05 eV.", "The remaining notes are on the crystal's structure and ground state.", "Learned potentials relaxed some other structures of this formula and put them higher, and DFT didn't calculate them, so one may still be lower."]}, "run_times": {"this_property": ["Our DFT code, r²SCAN single point with density of states (20 atoms, 7×7×7 k-mesh, 13×13×13 k-mesh for the density of states): 2.0 min on 16 vCPUs (AMD EPYC)."]}}